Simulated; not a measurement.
{"formula": "Eu2O2Br", "space_group": "C2/m", "property": "electric field gradients and quadrupole couplings", "method": {"name": "r²SCAN", "program": "dft", "known_error": "In our tests on 74 crystals, none a known magnet or with a U, 83 quadrupole couplings lay typically 10% from the measured ones, but small ones can be far off, and in four salts with nearly degenerate d orbitals Fe's Mössbauer splittings were mostly 1.6 to 3 times too large."}, "notes": ["The gradients are for atoms at rest. Vzz is the tensor's principal value of largest size. A coupling is the size of eQVzz/h, for the isotope's tabulated quadrupole moment Q (Stone, IAEA, INDC(NDS)-0833, 2021). A site's number counts its element's sites in the structure's order.", "Spin–orbit coupling is left out, which can move the gradients at and beside Eu. In our tests it moved some heavy elements' by next to nothing, and Bi's in Bi₂Se₃ by over half.", "The gradients are those of the magnetic state, whose order, uneven filling of the orbitals or slight distortion can give a site a gradient or an asymmetry that the structure's symmetry forbids. Where it makes a site's atoms differ, the largest is given. An NQR line leaves out the hyperfine field of that order, which would split it.", "The remaining notes are on the crystal's structure and ground state.", "A real form can lie above another if it is made at high pressure or temperature. DFT can also misrank two forms, as r²SCAN puts rutile above anatase, and hcp Co above bcc.", "r²SCAN can make the volume of a compound of divalent Eu 5% too small. It also binds trivalent Eu too weakly, by about 0.6 eV for each Eu atom beyond its usual error, in our test against measurement.", "r²SCAN can choose the wrong magnetic order in a metal."], "caution": "Some of these results are doubtful; see the notes after them.", "structure": {"cell": {"a": 12.841, "b": 3.979, "c": 9.668, "beta": 122.85}, "sites": [["Eu", "4i", 0.0448, 0, 0.3029], ["Eu", "4i", 0.3404, 0, 0.9462], ["O", "4i", 0.1473, 0, 0.9253], ["O", "4i", 0.45, 0, 0.8154], ["Br", "4i", 0.3297, 0, 0.3767]], "relaxed_in": "r²SCAN", "starting_structure": "a calculated one from the Materials Project"}, "values": {"sites": {"Eu1": {"Vzz_1e21_V_per_m2": null}, "Eu2": {"Vzz_1e21_V_per_m2": null}, "O1": {"Vzz_1e21_V_per_m2": 0.94, "asymmetry": 0.06, "isotope": "17O", "quadrupole_coupling_size_MHz": 0.582, "highest_NQR_line_MHz": 0.175}, "O2": {"Vzz_1e21_V_per_m2": 0.52, "asymmetry": 1.0, "isotope": "17O", "quadrupole_coupling_size_MHz": 0.321, "highest_NQR_line_MHz": 0.085}, "Br": {"Vzz_1e21_V_per_m2": 2.01, "asymmetry": 0.36, "Vzz_axis": "at 48° to its shortest bond (to Eu)", "isotope": "79Br", "quadrupole_coupling_size_MHz": 15.0, "highest_NQR_line_MHz": 7.67}}}, "ground_state": {"method": "r²SCAN", "program": "dft", "energy_above_hull_meV_per_atom": 39, "magnetic_order": "ferromagnetic", "kind_of_order_is_decided_in_this_method": false}, "notes_on_the_results": {"notes": ["In 10²¹ V/m², Vzz comes out as +19.1 (asymmetry 0.84) at Eu1 and −15.8 (asymmetry 0.90) at Eu2. That isn't given as a value, since the f shell isn't half full, and this calculation can't be relied on for which of its orbitals are filled.", "By Löwdin's projections, Br's p orbital along the axis of Vzz holds 1.77 electrons, and the two across it 1.80 each on average. These counts move charge from anions to cations, so they compare only between sites with like neighbours, and to about 0.03 electron. In our tests an imbalance of under 0.2 electron followed the gradient poorly.", "At O1 and O2, a coarser mesh of k-points may change the gradient by up to a quarter, or by 0.04 × 10²¹ V/m² where it is small.", "Where the asymmetry is near 1, Vzz's sign and axis say little.", "The remaining notes are on the crystal's structure and ground state.", "The crystal lies 39 meV per atom above another structure of this formula, one built by analogy with a form of Tm₂O₂Te, in space group P-3m1.", "Its Eu has a moment of about 6 μB, which marks it as trivalent, or nearly so. The real trivalent ion has no moment in its ground state, since its orbital moment, which is left out here, cancels its spin. r²SCAN also puts its one empty majority-spin 4f level at or just above the Fermi level, which closes any real gap or makes it far too narrow.", "The magnetic order is undecided, since the lowest states are too close to rank with confidence.", "r²SCAN puts europium's filled 4f states too high, which often closes a gap, and then makes its magnetic order unreliable. In that functional the crystal's electrons nearly fill whole bands, so the real one may well be a semiconductor."]}, "run_times": {"this_property": ["r²SCAN single point with electric field gradients, 2 runs (10 atoms, spin-polarised): 2.3 min (960 k-points) and 7.0 min (2,112 k-points) on 16 vCPUs (AMD EPYC).", "r²SCAN single point (10 atoms, 450 k-points, spin-polarised): 2.0 min on 16 vCPUs (AMD EPYC).", "Together these used 3.0 vCPU-hours."]}}